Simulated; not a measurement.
{"formula": "RhGa2Al6", "space_group": "P-62m", "property": "orbital make-up of the electronic states", "method": {"name": "r²SCAN, with Löwdin's projections of the states", "program": "our DFT code", "known_error": "In our tests on 61 crystals, our DFT code and VASP agreed within 0.05 eV on a centre and 1 point on a share nine times in ten, but another choice of orbitals often changes a share by 10 to 60% of itself, and typically moves a centre by 0.1 eV, or by 0.3 for an early metal's d and 0.7 for a metal's p."}, "notes": ["Our DFT code projects the states on free atoms' orbitals, made orthogonal by Löwdin's method, and our own script averages over energy, so counts and shares are approximate.", "A shell's centre is the mean energy of the middle 80% of its filled states, over all its element's atoms, and its marks are the means around their 10% and 90% points. Its count includes its share of the bonds, so a formally empty shell has one too.", "Energies are from the Fermi level, and states are counted down to −12 eV, or −17 for Ga 4s, Ga 4p and Al 3p. A shell may have gaps between its marks, so its centre is a mean and needn't be a level. Weight in a distant band can pull a mark far out, and the centre too.", "Densities of states are of both spins, and are converged to about 5%, except beside narrow peaks and in dips. Those at the Fermi level are averaged over about 0.1 eV, so beside a steep edge they take in its tail.", "The rest of the states lies in shells that aren't named, such as most elements' outer s, or in no orbital, as between the atoms. Most metals' empty p shells aren't projected on, so their neighbours' counts and shares take in part of that weight."], "structure": {"cell": {"a": 6.909, "c": 3.533}, "sites": [["Rh", "1a", 0, 0, 0], ["Ga", "2d", "1/3", "2/3", 0.5], ["Al", "3f", 0.3729, 0, 0], ["Al", "3g", 0.7396, 0, 0.5]], "relaxed_in": "r²SCAN", "starting_structure": "a calculated one from the Alexandria database"}, "values": {"filled_shells": {"Rh 4d": {"electrons_per_atom": 8.5, "centre_eV": -3.6, "lower_mark_eV": -5.3, "upper_mark_eV": -1.6}, "Ga 4s": {"electrons_per_atom": 1.0, "centre_eV": -6.62, "lower_mark_eV": -10.3, "upper_mark_eV": -2.5}, "Ga 4p": {"electrons_per_atom": 2.4, "centre_eV": -3.66, "lower_mark_eV": -8.2, "upper_mark_eV": -0.8}, "Al 3p": {"electrons_per_atom": 1.9, "centre_eV": -4.35, "lower_mark_eV": -9.0, "upper_mark_eV": -0.8}}, "states_at_the_fermi_level_per_eV_per_atom": 0.23, "mean_states_per_eV_per_atom_in_ranges_from_the_fermi_level": {"−1.5 to 0 eV": 0.38, "−0.3 to 0 eV": 0.29, "0 to 0.3 eV": 0.22, "0 to 1.5 eV": 0.27}, "shares_at_the_fermi_level_percent": {"Al 3p": 46, "Ga 4p": 20, "Rh 4d": 8, "Ga 4s": 2, "the rest": 24}, "states_at_the_fermi_level_per_eV_per_atom_of_its_element": {"Rh 4d": 0.16, "Ga 4s": 0.02, "Ga 4p": 0.21, "Al 3p": 0.16}}, "ground_state": {"method": "r²SCAN", "program": "our DFT code", "energy_above_hull_meV_per_atom": 54, "magnetic_order": "none"}, "notes_on_the_results": {"notes": ["Within 1.5 eV of the Fermi level the density of states, per eV and atom and averaged over about 0.1 eV, is highest (0.57) at the lower end of that range. Within 1.5 eV of the Fermi level it is lowest (0.21) at +0.35 eV."]}, "run_times": {"this_property": ["Our DFT code, r²SCAN single point with density of states (9 atoms, 360 k-points, 2,299-point k-mesh for the density of states): 43 s on 4 vCPUs (AMD EPYC)."]}}